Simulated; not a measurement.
{"formula": "FeZr2S4", "space_group": "Cm", "property": "electric field gradients and quadrupole couplings", "method": {"name": "r²SCAN", "program": "dft", "known_error": "In our tests on 74 crystals, none a known magnet or with a U, 83 quadrupole couplings lay typically 10% from the measured ones, but small ones can be far off, and in four salts with nearly degenerate d orbitals Fe's Mössbauer splittings were mostly 1.6 to 3 times too large."}, "notes": ["The gradients are for atoms at rest. Vzz is the tensor's principal value of largest size. A coupling is the size of eQVzz/h, for the isotope's tabulated quadrupole moment Q (Stone, IAEA, INDC(NDS)-0833, 2021). A site's number counts its element's sites in the structure's order.", "The gradients are those of the magnetic state, whose order, uneven filling of the orbitals or slight distortion can give a site a gradient or an asymmetry that the structure's symmetry forbids. Where it makes a site's atoms differ, the largest is given. An NQR line leaves out the hyperfine field of that order, which would split it.", "The remaining notes are on the crystal's structure and ground state.", "r²SCAN's large moments can open a gap in a chalcogenide or pnictide of Fe, Co or Ni that is really a metal, as FeSe is, though a real gap may also be over twice as wide.", "r²SCAN can choose the wrong magnetic order, or give one to a crystal that really has none.", "r²SCAN puts the magnetic metals Cr, Fe and Co too low in energy beside many of their compounds, so this crystal's energy above the hull may be too high."], "caution": "Some of these results are doubtful; see the notes after them.", "structure": {"cell": {"a": 13.494, "b": 3.693, "c": 6.325, "beta": 117.74}, "sites": [["Fe", "2a", 0, 0, 0], ["Zr", "2a", 0.1819, 0, 0.859], ["Zr", "2a", 0.6765, 0, 0.3302], ["S", "2a", 0.0573, 0, 0.3978], ["S", "2a", 0.3055, 0, 0.3041], ["S", "2a", 0.5501, 0, 0.8729], ["S", "2a", 0.8042, 0, 0.804]], "relaxed_in": "r²SCAN", "starting_structure": "a calculated one from the Materials Project"}, "values": {"sites": {"Fe": {"Vzz_1e21_V_per_m2": -0.43, "asymmetry": 0.88}, "Zr1": {"Vzz_1e21_V_per_m2": 2.48, "asymmetry": 0.13, "isotope": "91Zr", "quadrupole_coupling_size_MHz": 10.6, "highest_NQR_line_MHz": 3.16}, "Zr2": {"Vzz_1e21_V_per_m2": -1.2, "asymmetry": 0.89, "isotope": "91Zr", "quadrupole_coupling_size_MHz": 5.11, "highest_NQR_line_MHz": 1.38}, "S1": {"Vzz_1e21_V_per_m2": 2.8, "asymmetry": 0.34, "Vzz_axis": "at 15° to its shortest bond (to Fe)", "isotope": "33S", "quadrupole_coupling_size_MHz": 4.7, "highest_NQR_line_MHz": 2.39}, "S2": {"Vzz_1e21_V_per_m2": -1.02, "asymmetry": 0.67, "Vzz_axis": "at 20° to its shortest bond (to Zr)", "isotope": "33S", "quadrupole_coupling_size_MHz": 1.71, "highest_NQR_line_MHz": 0.92}, "S3": {"Vzz_1e21_V_per_m2": -2.37, "asymmetry": 0.03, "Vzz_axis": "at 70° to its shortest bond (to Fe)", "isotope": "33S", "quadrupole_coupling_size_MHz": 3.97, "highest_NQR_line_MHz": 1.99}, "S4": {"Vzz_1e21_V_per_m2": 2.33, "asymmetry": 0.14, "Vzz_axis": "towards a neighbouring Fe", "isotope": "33S", "quadrupole_coupling_size_MHz": 3.92, "highest_NQR_line_MHz": 1.96}}}, "ground_state": {"method": "r²SCAN", "program": "dft", "energy_above_hull_meV_per_atom": 25, "magnetic_order": "antiferromagnetic"}, "notes_on_the_results": {"notes": ["By Löwdin's projections, S1's p orbital along the axis of Vzz holds 1.54 electrons, and the two across it 1.58 each on average; S3's p orbital along the axis of Vzz holds 1.57 electrons, and the two across it 1.54 each on average; S4's p orbital along the axis of Vzz holds 1.58 electrons, and the two across it 1.60 each on average. These counts move charge from anions to cations, so they compare only between sites with like neighbours, and to about 0.03 electron. In our tests an imbalance of under 0.2 electron followed the gradient poorly.", "Where the asymmetry is near 1, Vzz's sign and axis say little.", "The remaining notes are on the crystal's structure and ground state.", "Learned potentials relaxed some other structures of this formula and put them higher, and DFT didn't calculate them, so one may still be lower.", "A non-collinear magnetic order, of which none was calculated, is likely to be lower."]}, "run_times": {"this_property": ["r²SCAN single point with electric field gradients (14 atoms, 384 k-points, spin-polarised): 68 s on 16 vCPUs (AMD EPYC).", "r²SCAN single point (14 atoms, 384 k-points, spin-polarised): 99 s on 16 vCPUs (AMD EPYC).", "Together these used 45 vCPU-minutes."]}}